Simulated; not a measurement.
{"formula": "CeNiC2", "space_group": "Amm2", "property": "the elastic constants, and the bulk, shear and Young's moduli", "method": {"name": "small strains, starting from the crystal as relaxed in BEEF-vdW", "program": "VASP 6.6.1", "run_in": "BEEF-vdW", "as_run": ["VASP strained the relaxed crystal, in BEEF-vdW."], "in_general": "The cell is strained slightly along each independent direction, its atoms are relaxed, and the elastic constants are read from the stresses, in the ground state's own method and magnetic order. The moduli are Hill's means for a dense polycrystal at 0 K. They say how a perfect crystal gives at first, and nothing of when it yields or breaks. Our DFT code, VASP or ABINIT gives the forces and stresses, and our own scripts fit the constants to them. Outside our DFT code they also relax the atoms, and they correct VASP's stress for its cutoff."}, "notes": ["VASP strained the relaxed crystal, in BEEF-vdW."], "values": {"bulk_modulus_in_GPa": null, "shear_modulus_in_GPa": null, "Young's_modulus_in_GPa": null}, "structure": {"cell": {"a": 3.868, "b": 4.561, "c": 6.125}, "sites": [["Ce", "2a", 0, 0, 0], ["Ni", "2b", 0.5, 0, 0.3913], ["C", "4e", 0.5, 0.1506, 0.702]], "relaxed_in": "BEEF-vdW", "starting_structure": "a calculated one from the Materials Project"}, "notes_on_the_results": {"notes": ["Stiffness: no result. A strained cell's calculation didn't finish."]}, "run_times": {"this_calculation": ["The learned potential PET-OMat, finite-difference Hessian to precondition DFT's relaxation (8 atoms): 11 s on 4 vCPUs (AMD EPYC).", "VASP, BEEF-vdW relaxation in a fixed cell for the elastic constants, unfinished (8 atoms, 15×15×15 k-mesh, spin-polarised): 7.1 h on 16 vCPUs (AMD EPYC).", "Together these used 114 vCPU-hours."]}}